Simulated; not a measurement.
{"formula": "Rb3KMo2O8", "space_group": "P-3m1", "property": "electric field gradients and quadrupole couplings", "method": {"name": "r²SCAN", "program": "dft", "known_error": "In our tests on 74 crystals, 83 quadrupole couplings of various elements lay typically 10% from the measured ones, and within 25% four times in five, though small ones can be far off."}, "notes": ["The gradients are for atoms at rest. Vzz is the tensor's principal value of largest size. A coupling is the size of eQVzz/h, for the isotope's tabulated quadrupole moment Q (Stone, IAEA, INDC(NDS)-0833, 2021). A site's number counts its element's sites in the structure's order.", "The remaining notes are on the crystal's structure and ground state.", "In a wide-gap oxide of Ti, V, Nb, Ta, Mo or W, the gap in r²SCAN is typically 0 to 15% below the measured edge of absorption, by our tests."], "caution": "Some of these results are doubtful; see the notes after them.", "values": {"sites": {"Rb1": {"Vzz_1e21_V_per_m2": -4.93, "asymmetry": 0.0, "isotope": "87Rb", "quadrupole_coupling_size_MHz": 15.9, "highest_NQR_line_MHz": 7.95}, "Rb2": {"Vzz_1e21_V_per_m2": -2.46, "asymmetry": 0.0, "isotope": "87Rb", "quadrupole_coupling_size_MHz": 7.93, "highest_NQR_line_MHz": 3.96}, "K": {"Vzz_1e21_V_per_m2": -2.58, "asymmetry": 0.0, "Vzz_axis": "along c", "isotope": "39K", "quadrupole_coupling_size_MHz": 3.77, "highest_NQR_line_MHz": 1.88}, "Mo": {"Vzz_1e21_V_per_m2": -3.92, "asymmetry": 0.0, "isotope": "95Mo", "quadrupole_coupling_size_MHz": 2.09, "highest_NQR_line_MHz": 0.626}, "O1": {"Vzz_1e21_V_per_m2": 0.77, "asymmetry": 0.0, "isotope": "17O", "quadrupole_coupling_size_MHz": 0.476, "highest_NQR_line_MHz": 0.143}, "O2": {"Vzz_1e21_V_per_m2": 1.04, "asymmetry": 0.86, "isotope": "17O", "quadrupole_coupling_size_MHz": 0.644, "highest_NQR_line_MHz": 0.174}}}, "structure": {"cell": {"a": 6.324, "c": 8.09}, "sites": [["Rb", "1a", 0, 0, 0], ["Rb", "2d", "1/3", "2/3", 0.3406], ["K", "1b", 0, 0, 0.5], ["Mo", "2d", "1/3", "2/3", 0.7929], ["O", "2d", "1/3", "2/3", 0.0097], ["O", "6i", 0.1823, 0.8177, 0.7137]], "relaxed_in": "r²SCAN", "starting_structure": "a calculated one from the Alexandria database"}, "ground_state": {"method": "r²SCAN", "program": "dft", "energy_above_hull_meV_per_atom": 7, "magnetic_order": "none"}, "notes_on_the_results": {"notes": ["Where the asymmetry is near 1, Vzz's sign and axis say little."]}, "run_times": {"this_property": ["r²SCAN single point with electric field gradients (14 atoms, 144 k-points): 6 s on 4 vCPUs (AMD EPYC)."]}}